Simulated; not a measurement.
{"film": "amorphous In–Sn oxide (In:Sn = 9:1)", "defect": "an oxygen vacancy", "series": "Oxygen vacancies in amorphous In–Sn oxide (In:Sn = 9:1), from site to site", "method": "Plane-wave PAW DFT in our DFT code, at the one k-point (¼, ¼, ¼) and at the film's own fixed lattice. r²SCAN found the structures, with the middle of a smooth cutoff at 330 eV in the searches and then at 540 eV. HSE06, DD-PBE0 and HISS are single points at those structures, at 510 eV. DD-PBE0 has 1/ε∞ = 0.242 of exact exchange, by the film's calculated ε∞, and HISS is a double range-separated hybrid. An even number of electrons was relaxed without spin, and then tested for a lower magnetic state in r²SCAN, but in the hybrids only at saddles with a narrow gap. \"HSE06, relaxed\" is no single point, but has each structure converged again in HSE06. At each charge DFT relaxed starting structures about the site, and for a full shell that stayed there a learned potential proposed more. The lowest form at the site was taken, which needn't be the lowest in the cell. Where hops were searched, it then settled, step by step, into any lower minimum that it reaches with its electrons kept, either over less than 0.2 eV or, if that minimum is no hop away, by a way no higher than its lowest hop. Values are for the settled form unless they say otherwise. A vacancy lies at that O site of the perfect film which is left over when all O are matched to those by the least movement, so it can move while trapped electrons stay on some of the same metals. An ionised one often settles at another site, and its main level then includes that move. Annealing, which wasn't done, would let an ionised one find lower sites and the glass close up further about it, and so raise its levels. Where no other start held two electrons, some moved metals or an O by 1 to 3 Å to make room for them, and how fast such a form arises is unknown. A formation energy has the Fermi level at the conduction edge, counts O from ½O₂ and H from ½H₂ at rest, and has Kumagai and Oba's correction for a charge's images. A level (q/q′) is the Fermi level at which those charges tie. Levels are counted from the same method's conduction edge in the perfect cell, with its atoms at rest, so a negative one is in the gap and a positive one in the band. That edge is at Γ, from a 2×2×2 mesh. Electrons that spread over more than a quarter of the atoms are the band's, and give no value. Atoms' shares and charges, lengths and harmonic wavenumbers are r²SCAN's. A free energy adds the ideal gas and three modes for each atom that comes or goes, and no other change in the film's vibrations or edges. To see whether the glass itself had relaxed, each full shell's form was undone, with any missing O put back in the best of up to 25 holes. A form one hop away wasn't, and may include such a gain. It's the end of one of the lowest few hops, and others may end lower. A metal counts as bonded to O and to H within 2.65 and 2.45 Å for In and 2.6 and 2.35 Å for Sn. A bond to O is broken or made if it passes that by 0.15 Å on both sides. Coordinates are in Å from the O, the vacant site, the H or the middle of two H.", "film's_making": "The film is modelled by 6 cubic and periodic cells of 153 atoms, with no surface and no hydrogen of their own. They're fully oxidised (In at +3, Sn at +4), so no cation dopes them, and they have no carriers. A learned potential cooled each from a melt, at 30 K/ps from 1,900 to 700 K, at no pressure. Its cations began mixed at random, and cells so small can't show whether they would separate. 6 more of this film's cells were dropped for beginning to crystallise. r²SCAN relaxed the cells to zero pressure, though a cube keeps a shear stress, mostly of 1 to 2 GPa, and aged them: it put a vacancy (neutral, and +2) or a proton at each O, or a hydride beside each metal atom, relaxed, undid that and relaxed again, and kept forms that were over 0.04 eV lower with no O–O or metal–metal bond. A wider search can still find lower ones. A sputtered or ALD film isn't made so, and its structure may differ.", "known_errors": "A random sample of defects was repeated, across some tens of amorphous oxides of In or Sn with various other cations. At the same structures, 34 r²SCAN levels differed in VASP by 0.03 eV, and 70 formation energies by 0.05 (root mean squares; 2 and 4% of the gap). From each method's conduction edge, 136 levels lay on average 0.53 eV higher in r²SCAN than in the RPA with G₀W₀'s edge, and 0.38 higher in HSE06 (20 and 14% of G₀W₀'s gap). DD-PBE0's and HISS's differed from the RPA's by 2 and 4% of it (root mean squares), though their gaps are 19 and 23% wider. None of those was a one-electron level, or that of a hydroxyl's own search. The following tests are of the same methods in amorphous In–Ga–Zn oxides, and not in this film. At 34 sites r²SCAN's search was repeated with twice the effort and another seed. Of their 60 forms, 49 kept their energy within 0.05 eV. Seven came out lower, by up to 0.4 eV (about 30% of r²SCAN's gap), and four higher, by up to 0.75. Forms in five compositions were relaxed again in cells eight times as large, in r²SCAN at the lower cutoff and with no new search. Some bare vacancies then gave their electrons to the band, and fell by 0.4 to 1.5 eV (30% of r²SCAN's gap or more), so the small cell can hold forms that a film wouldn't. They were all three neutral ones whose filled level lay within 0.3 eV of the conduction edge, three of 13 from there to 0.7, and seven of nine at +1 within 0.6, but none of 13 deeper forms. With electrons kept at the defect, 39 levels moved by 0.05 eV (root mean square; 4% of that gap), and 81 formation energies by 0.06, but 20 others, in which more than five atoms move over 0.5 Å, by 0.18 (15%). Where the ionised vacancy barely stays at its site, how far it settles depends on the search. ", "lab_check": "Nothing that this method gives for defects in this film has been checked against measurements. Against six measured amorphous oxides with Sn or Mg, HSE06's gaps were on average 31% too narrow, and HISS's and DD-PBE0's 12 and 15% off (root mean squares). What follows is of the same method in oxides of In, Ga and Zn alone. We found no measured thermodynamic level or formation energy of this defect in an amorphous film, so those and their trends with composition are unchecked. In crystalline ZnO, each method makes the vacancy deep, with no stable +1 charge, as is observed. Its filled level's depth there was 32% (1.0 eV) less than its absorption peak's energy in HSE06, which misses our bar of 0.8 eV, and 9 to 11% less in DD-PBE0 and HISS. With no bar set, 53 neutral vacancies' filled levels in amorphous InGaZnO₄ were compared with the mean optical depths of states in two sorts of transistor, which were put down to vacancies only by comparison with DFT. On average HSE06's were 17 and 31% too shallow, DD-PBE0's 36 and 13% too deep, and HISS's within 15%. HSE06's gap of amorphous InGaZnO₄ is 21% under measured ones, and DD-PBE0's and HISS's are 8 to 9% over.", "cell": {"atoms": "In54 Sn6 O93", "side_Å": 12.64, "film's_density_g/cm³": 6.94}, "site": "cell 6, site 80 (In4), an O that was chosen at random, apart from its cell's others, but its defect then led to a lower form of the cell, in which it needn't be a typical one", "that_O_in_the_perfect_film": {"its_metals_(and_how_many_O_each_has)": "In at 2.18 Å (6 O), In at 2.22 Å (6 O), In at 2.25 Å (6 O), In at 2.29 Å (7 O)", "Bader_charge_e": -1.27, "electron's_potential_energy_over_the_mean_at_O_eV": 0.26, "atoms_within_3.5_Å_xyz": "O 0.00 0.00 0.00; In 0.87 -1.29 1.52; In -1.28 -0.36 -1.78; In 1.85 0.58 -1.14; In -1.04 2.00 0.40; O 0.96 2.48 -0.71; O 2.63 0.18 0.84; O -2.08 -1.84 -0.42; O 0.61 -0.60 -2.69; O -1.88 0.74 1.98; O -1.40 1.76 -1.84; O 0.84 -2.80 -0.10; O 0.25 2.33 2.16; O 0.87 -0.08 3.24; In -2.81 -1.10 1.48"}, "cell's_gap_eV": {"r²SCAN": 0.88, "HSE06": 1.8, "DD-PBE0": 2.42, "HISS": 2.72, "HSE06, relaxed": 1.87}, "calculated_static_permittivity_in_the_correction": 17.5, "charges": [{"charge": "+2", "starting_structures": "28, of which 2 went to another place or bonding", "film's_change": {"furthest_move": "O by 1.30 Å", "move_over_0.5_Å": "2 O and 1 In", "bonds_broken": "4 In–O", "bonds_made": "3 In–O"}, "atoms_within_3.5_Å_xyz": "O -1.07 -1.36 0.22; In 0.77 -1.45 1.64; O 2.23 0.05 0.76; In -1.45 -0.47 -1.85; In 2.02 0.65 -1.30; In -1.16 2.22 0.53; O -1.38 1.61 -1.48; O 0.62 -0.59 -2.45; O 1.00 2.38 -0.71; O -1.88 0.86 2.06; O 1.11 -2.85 -0.05; O 0.26 2.41 2.12; In -2.72 -1.03 1.60; O 0.77 -0.07 3.23; In 2.14 1.58 2.26", "formation_energy_eV": {"r²SCAN": 1.05, "HSE06": 1.15, "DD-PBE0": 1.7, "HISS": 2.28, "HSE06, relaxed": 1.19}, "of_which_the_images'_correction_in_r²SCAN_eV": 0.3, "a_lower_form_one_hop_away": {"hop": "the vacancy moves", "barrier_in_r²SCAN_eV": 0.43, "formation_energy_eV": {"r²SCAN": 0.63, "HSE06": 0.69, "DD-PBE0": 1.24, "HISS": 1.77, "HSE06, relaxed": 0.73}}, "to_add_for_a_free_energy_eV": {"for its O, against 0.2 bar of O₂": {"100 °C": -0.38}}}, {"charge": "+1", "starting_structures": "1, of which 1 gave electrons to the conduction band", "no_form": "r²SCAN found none here, and the hybrids weren't tried."}, {"charge": "0", "starting_structures": "54, of which 51 gave electrons to the conduction band and 3 went to another place or bonding", "no_form": "r²SCAN found none here, and the hybrids weren't tried."}], "notes": ["Adding this defect and undoing it lowered the cell by 0.13 eV in r²SCAN, so the search began again from the lower cell, in which the chosen O may have moved, and all values are counted from that."], "note_on_the_runs": "A run of rough relaxations has up to four, with the time of all and the steps of the longest.", "run_times": ["rough r²SCAN relaxations of a search, in our DFT code, 51 runs (152 to 153 atoms): 67 to 1,173 s each on 4 vCPUs (AMD EPYC, Intel Xeon).", "relaxations with a learned potential, and not DFT, 3 runs (152 atoms): 6 to 8 s each on one shared H100.", "r²SCAN relaxation and single point, in our DFT code, 3 runs (152 to 153 atoms): 204 to 406 s each on 8 vCPUs (AMD EPYC, Intel Xeon).", "single points in HSE06, DD-PBE0, HISS, with the search for lower states, in our DFT code, 2 runs (152 to 153 atoms): 40 to 66 s each on one H100.", "HSE06 relaxation and single point, in our DFT code, 2 runs (152 to 153 atoms): 22 to 23 s each on one H100.", "the molecule O₂ in each method, in our DFT code (2 atoms): 290 s on 8 vCPUs (AMD EPYC).", "r²SCAN force constants by finite differences, in our DFT code (153 atoms): 228 s on 8 vCPUs (AMD EPYC).", "single points in r²SCAN, HSE06, DD-PBE0, HISS, with the search for lower states, in our DFT code (153 atoms): 114 s on one H100.", "single points in HSE06, with the search for lower states, in our DFT code (153 atoms): 45 s on one H100."]}